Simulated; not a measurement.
{"formula": "Y6InAl", "space_group": "P4/mmm", "property": "a calculation that gave no result", "of": {"calculation": "magnetocrystalline anisotropy", "settings": {"functional": "r2SCAN", "self-consistent": false}}, "method": {"name": "magnetocrystalline anisotropy, for the crystal as relaxed in r²SCAN", "program": "dft"}, "notes": ["The remaining notes are on the crystal's structure and ground state.", "r²SCAN can give a metal moments that are too large, or that the real one lacks, and can choose the wrong order."], "structure": {"cell": {"a": 4.837, "c": 9.67}, "sites": [["Y", "1a", 0, 0, 0], ["Y", "1b", 0, 0, 0.5], ["Y", "4i", 0, 0.5, 0.2547], ["In", "1c", 0.5, 0.5, 0], ["Al", "1d", 0.5, 0.5, 0.5]], "relaxed_in": "r²SCAN", "starting_structure": "a calculated one from the Alexandria database"}, "ground_state": {"method": "r²SCAN", "program": "dft", "energy_above_hull_meV_per_atom": 54, "magnetic_order": "ferromagnetic"}, "notes_on_the_results": {"notes": ["The anisotropy is not settled, since the spins' response to spin–orbit coupling could not be solved."]}, "run_times": {"this_calculation": ["r²SCAN single point with force-theorem magnetic anisotropy, stopped by an error (8 atoms, 216 k-points, spin-polarised): 29 s on 16 vCPUs (AMD EPYC)."]}}